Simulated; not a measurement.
{"formula": "FeRhIr2", "space_group": "P4/mmm", "property": "Bader charges", "method": {"name": "r²SCAN, with Bader's analysis of the density", "program": "our DFT code", "known_error": "In our tests on over 100 crystals, our DFT code's and VASP's mean charges of an element differed by 0.01 e in the median, and by about 0.3 e at most, in perchlorates, where our DFT code's match a calculation with all the electrons."}, "notes": ["A Bader charge is not an oxidation state: in a salt it's usually smaller, and in an alloy it also counts how the atoms share the space.", "Our own script averages the atoms' charges, and gives any maximum of the density on a bond between two like atoms of a non-metal or metalloid to those atoms.", "Electrons between the atoms, as in an electride, count as an atom's unless the density has a maximum there.", "The values leave out spin–orbit coupling.", "The remaining notes are on the crystal's structure and ground state.", "r²SCAN puts the magnetic metals Cr, Fe and Co too low in energy beside many of their compounds, so one that has been made can seem unstable, most of all where that element is among its competing phases.", "r²SCAN can give a metal moments that are too large, or that the real one lacks, and can choose the wrong order."], "structure": {"cell": {"a": 2.712, "c": 7.381}, "sites": [["Fe", "1a", 0, 0, 0], ["Rh", "1b", 0, 0, 0.5], ["Ir", "2h", 0.5, 0.5, 0.2402]], "relaxed_in": "r²SCAN", "starting_structure": "a calculated one from the Alexandria database"}, "values": {"mean_charges_e": {"Fe": 0.73, "Rh": 0.11, "Ir": -0.42}, "mean_basin_volumes_Å3": {"Fe": 9.4, "Rh": 13.1, "Ir": 15.9}}, "ground_state": {"method": "r²SCAN", "program": "our DFT code", "energy_above_hull_meV_per_atom": 53, "magnetic_order": "antiferromagnetic"}, "run_times": {"this_property": ["Our DFT code, r²SCAN single point with Bader charges (8 atoms, 810 k-points, spin-polarised): 62 s on 4 vCPUs (Intel Xeon)."]}}